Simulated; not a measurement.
{"formula": "Li4CaCu3F12", "space_group": "Im-3", "property": "effective masses", "method": {"name": "r²SCAN without spin–orbit coupling or phonons, as the bare bands' conductivity masses, averaged over each edge's carriers at 300 K", "program": "The DFT code and BoltzTraP2 26.3.1"}, "notes": ["The distance to the next band is the least at one k-point, among the states within 0.1 eV of the edge.", "A density-of-states mass is that of one band with both spins which would hold as many carriers.", "The moments are held in their order, which a real crystal may have lost at 300 K. Another order, even of nearly the same energy, can halve or double a heavy mass.", "Values are capped at 50 mₑ. A heavier mass is only rough, and the interpolation's noise can make it far too light.", "The remaining notes are on the crystal's structure and ground state.", "r²SCAN can choose the wrong magnetic order, or give one to a crystal that really has none."], "caution": "Some of these results are doubtful; see the notes after them.", "values": {"electron_mass_mₑ": "over 50", "electron_density_of_states_mass_mₑ": "over 50", "conduction_bottom_at": "H", "distance_to_the_next_conduction_band_of_its_spin_eV": 0.0, "distance_to_the_conduction_bottom_of_the_other_spin_eV": 3.31, "hole_mass_mₑ": 32, "hole_density_of_states_mass_mₑ": 20, "effective_density_of_valence_states_at_300_K_per_cm3": 2.3e+21, "valence_top_at": "Γ", "distance_to_the_next_valence_band_of_its_spin_eV": 0.0, "distance_to_the_valence_top_of_the_other_spin_eV": 0.21}, "structure": {"cell": {"a": 7.327}, "sites": [["Li", "8c", 0.25, 0.25, 0.25], ["Ca", "2a", 0, 0, 0], ["Cu", "6b", 0, 0.5, 0.5], ["F", "24g", 0, 0.1722, 0.3062]], "relaxed_in": "r²SCAN", "starting_structure": "a calculated one from the Alexandria database"}, "ground_state": {"method": "r²SCAN", "program": "dft", "energy_above_hull_meV_per_atom": 8, "magnetic_order": "ferromagnetic", "kind_of_order_is_decided_in_this_method": false}, "notes_on_the_results": {"notes": ["Electrons, whose edge lies at H: 950 mₑ in all directions. Their density-of-states mass, that of one band with both spins which would hold as many carriers as all their valleys do, is 58 mₑ. Three bands of one spin meet at the edge, to within 5 meV. The other spin's edge lies about 3.31 eV higher.", "HSE06 puts the valence top at H, so the holes' masses may differ from these.", "The gap of these bands, 2.40 eV, is well under HSE06's, 5.53, but HSE06 can overstate the gaps of such compounds, so either may be the nearer.", "The remaining notes are on the crystal's structure and ground state.", "The magnetic order is undecided, since the lowest states are too close to rank with confidence.", "Without a U, the gap in r²SCAN of a compound with moments on an open d shell can be several times too narrow."], "on_the_method": {"known_error": "We have no test on magnets or on bands as narrow as its electrons' and holes', whose masses depend strongly on the functional, and whose real carriers often hop as small polarons."}}, "run_times": {"this_property": ["r²SCAN single point with band energies, 4 runs (20 atoms, 6×6×6 k-mesh, spin-polarised): from 6 s (bands at 23 k-points) to 57 s (bands at 320 k-points) on 16 vCPUs, summing to 1.9 min.", "r²SCAN single point with band energies (20 atoms, 6×6×6 k-mesh, bands at 2 k-points, spin-polarised): 28 s on 4 vCPUs (Intel Xeon).", "BoltzTraP2, band interpolation and Boltzmann transport (20 atoms, 14 bands, 37 irreducible k-points): 8 s on 4 vCPUs (AMD EPYC).", "Together these used 33 vCPU-minutes."]}}